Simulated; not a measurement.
{"formula": "Cu2HgSnSeS3", "space_group": "Cm", "property": "point defect", "of": {"defect": "interstitial H"}, "method": {"name": "HSE06 supercell at one k-point, with the atoms held where r²SCAN left them after a search in PBEsol, and corrected for its size", "program": "VASP 6.6.1, with our DFT code for the band gap and the permittivities, and pydefect 0.10.1 for the correction", "known_error": "Hydrogen's levels were 0.09 eV from measured ones on average in eight semiconductors; those tests had no host whose gap r²SCAN closes."}, "notes": ["Charges from +1 to −1 were calculated, in a supercell of 48 atoms whose images lie 10.5 Å apart. There, at one mean-value k-point, away from Γ, VASP relaxed 14 defect structures with PBEsol, and then, with r²SCAN, the best at each charge that the defect held. A relaxation stops, often at its first step in the second functional, once it is predicted to gain under 4 meV more in the first or 8 meV in the second, and that gain is counted. One that runs out of steps may have up to 50 meV left. The size correction (after Kumagai and Oba) uses a static permittivity of 14.2 to 17.0 by axis, from our DFT code's perturbation theory with r²SCAN. That functional gives this crystal next to no gap, so the permittivity is a rough one, from a coarse k-mesh that avoids the points of high symmetry.", "A shallow level's depth isn't the hybrid's own, since the model takes its mass and permittivity from the study in r²SCAN.", "The remaining notes are on the crystal's structure and ground state.", "r²SCAN puts Cu's and Ag's filled d levels too high, so such a compound's gap is typically 0.6 to 1.1 eV too narrow, and can close."], "caution": "Some of these results are doubtful; see the notes after them.", "values": {"host_band_gap_eV": 0.62, "stable_charges": [1, 0], "transition_levels": [{"charges": "+1/0", "above_valence_band_eV": 0.62, "below_conduction_band_eV": 0.0, "kind": "shallow donor"}]}, "structure": {"cell": {"a": 7.993, "b": 7.996, "c": 6.811, "beta": 125.59}, "sites": [["Cu", "4b", 0, 0.2354, 0], ["Hg", "2a", 0.4927, 0, 0.4815], ["Sn", "2a", 0.9855, 0, 0.4834], ["Se", "2a", 0.3779, 0, 0.7762], ["S", "2a", 0.8892, 0, 0.7654], ["S", "4b", 0.351, 0.2607, 0.2053]], "relaxed_in": "r²SCAN", "starting_structure": "a calculated one from the Open Quantum Materials Database"}, "ground_state": {"method": "r²SCAN", "program": "our DFT code", "energy_above_hull_meV_per_atom": 26, "magnetic_order": "none"}, "notes_on_the_results": {"notes": ["VASP then ran HSE06 on two of the defect's structures and on the perfect cell, with the atoms held. Those are the states that were stable in r²SCAN or might become so, and the hybrid hasn't tested any other charge. The valence-band top is the perfect cell's highest level, moved by r²SCAN's step from its k-point to the true top, and the gap of 0.6 eV is HSE06's by our DFT code. Spin–orbit coupling is left out, and may narrow that gap by up to a few tenths of an eV.", "As the Fermi level rises through the gap, the defect's charge goes from +1 to 0. (+1/0) is shallow: no deeper state of its electron was found, and a hydrogen-like model with a calculated band mass of 0.1 free-electron masses binds it by under 0.01 eV. No negative state was found to be stable in the gap.", "Counting from the valence-band top, the study from r²SCAN's energies, in the same gap, has (+1/0) shallow, under 0.01 eV from the conduction-band bottom by a hydrogen-like model.", "At a charge of +1, it has 1 S at 1.39 Å.", "Only its likeliest places were calculated, so a lower one may have been missed. With so narrow a gap in r²SCAN the bands are far from parabolic, so the band mass is rough, and so is a shallow level's depth. Only the nearest neighbours are listed, so longer bonds may be left out.", "In r²SCAN the crystal's bands meet or nearly do, so its step to the valence-band top is rough."]}, "run_times": {"this_property": ["Our DFT code, r²SCAN single point (8 atoms, 60 k-points): 6 s on 4 vCPUs (AMD EPYC).", "Our DFT code, HSE06 single point with band energies, 2 runs (8 atoms, 80 k-points): 1.7 min (bands at 5 k-points) and 2.6 min (bands at 2 k-points) on 16 vCPUs (Intel Xeon).", "Our DFT code, HSE06 single point (8 atoms, 80 k-points): 80 s on 16 vCPUs (Intel Xeon).", "Our DFT code, r²SCAN single point with band energies (8 atoms, 5×5×5 k-mesh, bands at 4 k-points): 12 s on 4 vCPUs (AMD EPYC).", "Our DFT code, r²SCAN DFPT permittivity and Born charges with their ground state (8 atoms, 48 k-points): 3.1 min on 16 vCPUs (Intel Xeon).", "Our DFT code, r²SCAN DFPT Γ-point phonons with their ground state (8 atoms, 48 k-points): 11 min on 16 vCPUs (Intel Xeon).", "pydefect, finite-size charge corrections, 15 runs: 2 to 3 s each on 4 vCPUs (AMD EPYC), summing to 31 s.", "Its runs, timed or not, include those on the perfect crystal, and the semilocal search for the defect's structures."]}}